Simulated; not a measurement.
{"formula": "Mg2Au2SbAs", "space_group": "Pm", "property": "plasma frequency and Fermi velocity", "method": {"name": "r²SCAN", "program": "The DFT code and BoltzTraP2 26.3.1", "known_error": "In our tests on 28 metals, its plasma frequencies missed the measured ones by 13% in the median and were mostly too high, most of all in the magnets Fe and FeSn, at 1.7 and 2.6 times the measured."}, "notes": ["BoltzTraP2 interpolated the bands from 2289 irreducible k-points. The sums over the Fermi surface are at 300 K, without spin–orbit coupling. The plasma frequency is Drude's, unscreened. All electrons are taken to have one mean free path λ, which isn't calculated. Correlations that make electrons heavier are left out."], "structure": {"cell": {"a": 10.999, "b": 4.507, "c": 10.995, "beta": 109.72}, "sites": [["Mg", "1a", 0, 0, 0], ["Mg", "1a", 0.2407, 0, 0.752], ["Mg", "1a", 0.4919, 0, 0.506], ["Mg", "1a", 0.7526, 0, 0.2675], ["Mg", "1b", 0.1231, 0.5, 0.3878], ["Mg", "1b", 0.3777, 0.5, 0.1335], ["Mg", "1b", 0.6128, 0.5, 0.874], ["Mg", "1b", 0.8728, 0.5, 0.6309], ["Au", "1a", 0.2444, 0, 0.5083], ["Au", "1a", 0.505, 0, 0.2623], ["Au", "1a", 0.7455, 0, 0.0063], ["Au", "1a", 0.9962, 0, 0.7533], ["Au", "1b", 0.1241, 0.5, 0.1259], ["Au", "1b", 0.3629, 0.5, 0.8757], ["Au", "1b", 0.6145, 0.5, 0.6243], ["Au", "1b", 0.8758, 0.5, 0.3876], ["Sb", "1a", 0.2489, 0, 0.2562], ["Sb", "1a", 0.4933, 0, 0.0046], ["Sb", "1a", 0.743, 0, 0.7526], ["Sb", "1b", 0.8731, 0.5, 0.1325], ["As", "1a", 0.9978, 0, 0.5091], ["As", "1b", 0.1188, 0.5, 0.8763], ["As", "1b", 0.3668, 0.5, 0.6292], ["As", "1b", 0.6253, 0.5, 0.3834]], "relaxed_in": "r²SCAN", "starting_structure": "a calculated one from the Open Quantum Materials Database"}, "values": {"plasma_frequency_eV": 2.51, "rms_fermi_velocity_1e5_m_per_s": 6.8, "resistivity_times_mean_free_path_1e-16_ohm_m2": 55.1, "lowest_plasma_frequency_eV": 2.37, "highest_plasma_frequency_eV": 2.6, "resistivity_times_mean_free_path_along_best_axis_1e-16_ohm_m2": 51.1, "resistivity_times_mean_free_path_along_worst_axis_1e-16_ohm_m2": 60.5}, "ground_state": {"method": "r²SCAN", "program": "dft", "energy_above_hull_meV_per_atom": 30, "magnetic_order": "none"}, "notes_on_the_results": {"notes": ["The plasma frequency is 2.60 eV along b, 2.54 along [10−1] and 2.37 along [101], with a root mean square of 2.51. On their own k-mesh, these sums have 0.11 states per eV and atom at the Fermi level.", "The resistivity times λ is 51.1 × 10⁻¹⁶ Ω m² along b, 54.4 at 3° from [10−1] and 60.5 at 3° from [101], with a harmonic mean of 55.1."]}, "run_times": {"this_property": ["r²SCAN single point with band energies, 11 runs (24 atoms, 100 k-points): from 27 s (bands at 46 k-points) to 8.5 min (bands at 880 k-points) on 16 vCPUs, summing to 51 min.", "BoltzTraP2, band interpolation and Boltzmann transport, 5 runs (24 atoms, 6 bands): from 3 s (46 irreducible k-points) to 20 s (2,289 irreducible k-points) on 4 vCPUs (Intel Xeon), summing to 34 s.", "Together these used 14 vCPU-hours."]}}